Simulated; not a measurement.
{"formula": "PbBiS2F", "space_group": "P4/nmm", "property": "refractive index and optical absorption", "method": {"name": "r²SCAN+rVV10 by independent particles, moved to HSE06's gap, without excitons, local fields, phonons or spin–orbit coupling", "program": "dft", "known_error": "In our test on PbTe, whose gap spin–orbit coupling nearly closes, this method falsely made it a solar cell of 28% efficiency."}, "notes": ["Local fields would lower the index and the absorption most for light polarised perpendicular to its layers. In our tests on four layered semiconductors, that index less the one within the layers was 0.2 to 0.6 too high, so a large birefringence may be half the real one, and a small one many times too small or of the wrong sign. If p, d or f levels of Pb and Bi form a band edge, spin–orbit coupling mixes them, which can shrink the spread between polarisations.", "The onsets share the error of HSE06's gap. In our tests on ten halides of Tl or Pb, HSE06 without spin–orbit coupling missed the measured gap by 0.3 eV on average, either way.", "In our tests on five halides of Tl or Pb, HSE06's gap with the coupling was 0.4 to 1.0 eV narrower than the measured one.", "Coordinates of k are in the reciprocal axes of the conventional cell.", "The remaining notes are on the crystal's structure and ground state.", "The ground state's two gaps alone don't show whether spin–orbit coupling has inverted the bands.", "Without spin–orbit coupling, the gap in r²SCAN+rVV10 of a compound of Pb, Bi or Po can be far wider than the real one, as it is in PbTe and Bi₂Te₃.", "With spin–orbit coupling a gap in r²SCAN+rVV10 is usually too narrow, unless the bands are inverted, so it needn't be nearer the real one than the gap without."], "caution": "Some of these results are doubtful; see the notes after them.", "values": {"refractive_index_at_long_wavelengths": 3.45, "electronic_permittivity": 11.9, "refractive_index_at_589_nm": 4.59, "refractive_index_at_589_nm_by_polarisation": {"across c": 5.11, "along c": 3.34}, "birefringence_at_long_wavelengths": 0.879, "birefringence_at_589_nm": 1.77, "abbe_number": null, "onset_of_direct_absorption_at_1_per_μm_eV": 1.47, "onset_above_band_gap_eV": 0.01, "onset_of_direct_absorption_at_10_per_μm_eV": 1.86, "direct_absorption_at_589_nm_per_μm": 29, "efficiency_of_an_ideal_solar_cell_0.5_μm_thick_by_direct_absorption_percent": 31.9}, "structure": {"origin_choice": 2, "cell": {"a": 4.025, "c": 13.87}, "sites": [["Pb", "2c", 0.25, 0.25, 0.1103], ["Bi", "2c", 0.25, 0.25, 0.6299], ["S", "2c", 0.25, 0.25, 0.3903], ["S", "2c", 0.25, 0.25, 0.8096], ["F", "2a", 0.75, 0.25, 0]], "relaxed_in": "r²SCAN+rVV10", "starting_structure": "a calculated one, made by putting other elements into a structure from the Materials Project or the Crystallography Open Database and relaxing it with the learned potential PET-OMat"}, "ground_state": {"method": "r²SCAN+rVV10", "program": "dft", "energy_above_hull_meV_per_atom": 5, "magnetic_order": "none"}, "notes_on_the_results": {"notes": ["Spin–orbit coupling takes much of HSE06's gap, so this spectrum, which lacks it, may be far from the real one.", "Every transition is moved up by 0.22 eV, which makes the least direct gap 1.47 eV, as in HSE06. That is also its band gap, to within 0.02 eV.", "The transition across r²SCAN+rVV10's least direct gap, at a point near k = (0.47, 0, 0.5), is allowed: its Kane energy 2|p|²/m is 1.83 eV, as a mean over polarisations (2.7 across c and 0.00 along c).", "Some polarisation reaches 1 per μm at 1.47 eV, and at 1.73 eV all of them do, a spread of 0.26 eV. By axis, it is first reached at 1.47 eV across c and 1.73 eV along c.", "Up to 8 eV, the mean ε₂, smoothed by 0.1 eV, has peaks of 19 at 2.4 eV and 11 at 5.0 eV.", "Light of 589 nm lies above the direct gap, so the index there is the real part of a complex one, which we haven't tested and which can change fast with the wavelength. The mean index doesn't rise from 656 nm to 486, where it is 4.93 and 3.50, so it has no Abbe number.", "Sunlight (AM1.5G) offers 30.5 mA/cm² above the band gap of 1.46 eV, of which a film 500 nm thick on a mirror, with no reflection at its front, absorbs 29.8. With only the radiative loss of a perfect absorber with that gap, a film's efficiency would be 31.9%.", "Spin–orbit coupling, which is left out, narrows the least direct gap by 0.66 eV, and may move the onsets by as much. A solar cell's efficiency could be far from this one.", "Spin–orbit coupling may invert these bands, which would make this spectrum's edge false."]}, "run_times": {"this_property": ["HSE06 single point with band energies (10 atoms, 98 k-points, bands at 5 k-points): 21 s on 16 vCPUs (AMD EPYC).", "r²SCAN+rVV10 single point with independent-particle optics (10 atoms, 72 k-points, 36-point k-mesh for the optics, 91 bands, k·p interpolation between the k-points): 38 s on 4 vCPUs (Intel Xeon).", "r²SCAN+rVV10 single point with independent-particle optics (10 atoms, 72 k-points, 1 k-point for the optics, 15 empty bands): 16 s on 4 vCPUs (Intel Xeon).", "Together these used 9.2 vCPU-minutes."]}}